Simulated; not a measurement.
{"formula": "K3GaF6", "space_group": "P2_1/c", "property": "relaxed structure and formation energy", "method": {"name": "r²SCAN", "program": "dft", "known_error": "On oxides and halides in our tests, it missed measured formation enthalpies by 0.07 eV per atom and volumes by 1% on average. Its competing phases and elements may have used any of our builds. Put on one zero, their energies agreed within 0.13 meV per atom in nine of ten, but about one magnetic run in fifty ended in another state."}, "notes": ["A learned potential took the relaxation's first steps, and DFT finished it. No distortion of lower symmetry was looked for, except any that an order of spins or orbitals brings, so the crystal may be unstable against one.", "The hull is built from a list of measured and predicted phases of these elements, in the same method. Most of those were relaxed by a learned potential and then loosely by DFT, which in a few left the potential's cell as it was.", "A label such as K1 counts that element's sites, in the structure's order.", "The formation energy is relative to bcc K, α-Ga and F₂ molecules.", "The gap of a halide in r²SCAN is typically 25 to 35% too narrow, by our tests."], "values": {"formation_energy_eV_per_atom": -3.063, "energy_above_hull_meV_per_atom": 0, "cohesive_energy_eV_per_atom": 4.13, "band_gap_eV": 7.11, "gap_is_direct": false, "least_direct_gap_eV": 7.16, "density_g_per_cm3": 3.1, "volume_Å3_per_atom": 16.1, "magnetic_order": "none", "dimensions_of_bonding": 3, "is_polar": false, "nearest_neighbours_Å": {"Ga–F": 1.9, "K–F": 2.54}, "neighbours": {"K1": "6 F (2 at 2.54, 2 at 2.55 and 2 at 2.58 Å) [KF₆ octahedron, angles 86 to 94°]", "K2": "8 F at 2.65 to 3.08 Å [1 more F at 3.51 Å]", "Ga": "6 F (4 at 1.90 and 2 at 1.91 Å) [GaF₆ octahedron]", "F1": "1 Ga at 1.90 Å and 4 K at 2.54 to 3.03 Å", "F2": "1 Ga at 1.91 Å and 4 K at 2.58 to 3.08 Å", "F3": "1 Ga at 1.90 Å and 3 K (1 at 2.55, 1 at 2.65 and 1 at 2.69 Å)"}, "shortest_distances_of_other_pairs_Å": {"K–K": 3.54, "K–Ga": 3.54}, "lowest_mixture_of_other_formulas": [{"formula": "K2GaF5", "space_group": "C2/m", "share_of_atoms": 0.8, "formation_energy_eV_per_atom": -3.066, "structure_is_by_analogy": true}, {"formula": "KF", "space_group": "Fm-3m", "share_of_atoms": 0.2, "formation_energy_eV_per_atom": -2.929, "structure_is_from": "the Materials Project"}], "energy_above_that_mixture_meV_per_atom": -24}, "measured": ["Measured on K3GaF6 (Fm-3m): volume 16.26 Å³/atom (diffraction)."], "structure": {"cell": {"a": 6.03, "b": 6.216, "c": 10.513, "beta": 125.17}, "sites": [["K", "2a", 0, 0, 0], ["K", "4e", 0.2363, 0.0477, 0.7494], ["Ga", "2d", 0.5, 0, 0.5], ["F", "4e", 0.2064, 0.1715, 0.4613], ["F", "4e", 0.282, 0.7484, 0.4468], ["F", "4e", 0.375, 0.0344, 0.2892]], "relaxed_in": "r²SCAN", "before_relaxation": {"source": "a calculated one from the Open Quantum Materials Database", "space_group": "P2_1/c", "cell": {"a": 5.92, "b": 6.11, "c": 10.294, "beta": 125.05}, "sites": [["K", "2a", 0, 0, 0], ["K", "4e", 0.2361, 0.0469, 0.7484], ["Ga", "2d", 0.5, 0, 0.5], ["F", "4e", 0.1995, 0.1739, 0.461], ["F", "4e", 0.2774, 0.7422, 0.4438], ["F", "4e", 0.3749, 0.0378, 0.2848]]}}, "notes_on_the_results": {"notes": ["Another structure of this formula, in space group I4/m, lies 1 meV per atom above the crystal, which counts as a tie, and its volume is about 2% smaller.", "The relaxed crystal is itself among the listed phases, one from OQMD.", "No moments survive from a start with parallel spins.", "The band gap is indirect, from the zone-boundary point k = (0, 0.5, 0.5) to Γ. The least direct gap lies at Γ. Here k is in the reciprocal axes of the conventional cell."]}, "run_times": {"relaxation_and_ground_state": ["The learned potential PET-MAD, first guess at the structure, which DFT may not use (20 atoms): 10 s on 4 vCPUs (Intel Xeon).", "r²SCAN single point (20 atoms, 36 k-points, spin-polarised): 23 s on 4 vCPUs (Intel Xeon).", "r²SCAN single point (20 atoms, 108 k-points): 7 s on 16 vCPUs (AMD EPYC).", "r²SCAN relaxation (20 atoms, 36 k-points, 4 steps): 10 s on 16 vCPUs (AMD EPYC).", "r²SCAN single point with band energies (20 atoms, 36 k-points, bands at 91 k-points): 37 s on 16 vCPUs (Intel Xeon).", "r²SCAN single point with band energies (20 atoms, 36 k-points, bands at 21 k-points): 16 s on 4 vCPUs (AMD EPYC).", "Together these used 18 vCPU-minutes."]}}